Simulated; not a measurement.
{"layers_of": "(CH3)3CN", "formula": "C4H9N", "series": "Only the coverage changes.", "face": "Mo(110)", "about": "Part of a network of reactions for the thermal atomic layer deposition of Mo on itself. The slab was cut from the crystal at rev-vdW-DF2's lattice (a = 3.149 Å), and is 6.7 Å thick, with its lowest 50% of atoms held. In rev-vdW-DF2's tests of this slab with Cl, CO and an adatom, a finer k-mesh than the energies' moved an energy of adsorption by up to 0.03 eV (1.5%), a wider cell (where the site was the same) by 0.02 eV (0.8%), and more held layers by 0.02 eV (0.9%), where the percentages are of those energies' mean size. ", "method": "Plane-wave PAW DFT in our DFT code. rev-vdW-DF2 made the structures and vibrations, from starts that learned potentials proposed, and r²SCAN+rVV10, optB88-vdW and RPBE are single points on those structures. optB88-vdW is close kin to rev-vdW-DF2, so their agreement shows little. RPBE has no dispersion, so it binds large fragments too weakly, to the slab and to each other. A star marks what is adsorbed. Energies are electronic, with no zero-point energy unless they say so. PET-MAD ran with D3 dispersion. The slab is Mo100, with its lowest 50 atoms held, in a cell of 1.75 nm² by 25 Å, with a dipole correction. Its k-mesh is 2×2 shifted for structures and 3×3 for energies, which are extrapolated from a Gaussian smearing of 0.2 eV. Each energy had a search for lower electronic states. rev-vdW-DF2's also tested for a magnet, and the other methods have spin only where it found one. Each layer is the lowest that was found with every copy whole and touching the slab, and with no atom of the slab over about 1.8 Å from its site. It has to repeat with the cell, so an order that doesn't fit is missed. Copies may not come within bonding distance, of about 1.25 single bonds, except by metal, Si or B atoms, or as bare P. Nothing here tests a layer against breaking up, or against a compound of the film. The cell holds only a few copies, and some counts can't pack evenly in it. So where the binding jumps, and by how much, depends on the cell as well as on the ligand. ", "known_errors": ["Against 9 binding energies of H, O and small molecules on Ru, Rh and Ir, derived from measurements, the mean absolute error was 0.33 eV (29% of the mean size) in rev-vdW-DF2, 0.49 (43%) in r²SCAN+rVV10, 0.33 (29%) in optB88-vdW and 0.29 (25%) in RPBE. In rev-vdW-DF2, all of them were too strong. RPBE's error is mostly that of NH₃ and two alkanes, which it binds too weakly or not at all. In rev-vdW-DF2, 7 differences between them of over 0.2 eV (0.61 on average) were 25% off, and 100% had the right sign. So rev-vdW-DF2 missed our pass mark (0.2 eV and 25%, with differences under 50% off and 85% right in sign). Trends between faces are barely tested. No measured case had a halogen, a precursor or a large ligand, or was on Mo or a compound.", "Against the 7 densest layers seen in vacuum on Ru and Rh, the mean absolute error was 0.10 of a layer (17% of the mean size) in rev-vdW-DF2, 0.14 (23%) in r²SCAN+rVV10, 0.10 (17%) in optB88-vdW and 0.08 (14%) in RPBE. Ours end where one more molecule binds by under 30 kT, partly at assumed temperatures, and Cl's and Br's were 56% and 31% too dense in rev-vdW-DF2, though slow sticking may limit the measured ones. Against 2 measured falls of binding with coverage on Ru, the mean absolute error was 0.18 eV (41% of the mean size) in rev-vdW-DF2, 0.15 (34%) in r²SCAN+rVV10, 0.18 (40%) in optB88-vdW and 0.07 (16%) in RPBE. So rev-vdW-DF2 met our pass mark (20% in the layers, and 0.2 eV and 50% in the falls). No measured case was of a large ligand, or on Mo or a compound.", "For 42 random fragments and faces, a search twice as long from another seed differed by 0.010 eV a copy on average over 216 counts (4% of their mean change with coverage), and 0.24 at worst, where no atom of the slab had moved by over 0.8 Å. Where one had, it was 0.037 eV a copy on average over 69 counts (11% of their mean change with coverage), and 0.23 at worst.", "In 54 random cases with no spin in the narrower cells, VASP's r²SCAN+rVV10 gave the changes in a copy's mean energy with coverage within 0.011 eV of this program's on average (2.4% of their mean size), and 0.05 eV at worst."], "search": "At each count the learned potential PET-MAD began 80 to 96 relaxations, of ordered and random arrangements and of changes to the lowest. Another learned potential also ranked the lowest, with short anneals. DFT relaxed up to 4 of each count, and a lower one may exist.", "reaction": "4 CH4(g) + NH3(g) → (CH3)3CN* + 5 H2(g)", "how_to_read": "A further copy's energy is the mean for those added since the row before. Structures have z from the clean slab's highest atom, and leave out H. Distances between copies leave out H.", "clean_face_in_rev-vdW-DF2": {"sides_Å": [[13.63, 0.0], [-4.54, 12.85]], "repeats_of_its_smallest_cell": 25, "work_function_eV": 4.84, "highest_atoms_Å": "Mo 0.00 0.00 -2.14; Mo -0.91 2.57 -2.14; Mo -1.82 5.14 -2.14; Mo -2.73 7.71 -2.14; Mo -3.64 10.28 -2.14; Mo 2.73 0.00 -2.14; Mo 1.82 2.57 -2.14; Mo 0.91 5.14 -2.14; Mo 0.00 7.71 -2.14; Mo -0.91 10.28 -2.14; Mo 5.45 0.00 -2.14; Mo 4.54 2.57 -2.14; Mo 3.64 5.14 -2.14; Mo 2.73 7.71 -2.14; Mo 1.82 10.28 -2.14; Mo 8.18 0.00 -2.14; Mo 7.27 2.57 -2.14; Mo 6.36 5.14 -2.14; Mo 5.45 7.71 -2.14; Mo 4.54 10.28 -2.14; Mo 10.91 0.00 -2.14; Mo 10.00 2.57 -2.14; Mo 9.09 5.14 -2.14; Mo 8.18 7.71 -2.14; Mo 7.27 10.28 -2.14; Mo 0.91 1.29 0.00; Mo 0.00 3.86 0.00; Mo -0.91 6.43 0.00; Mo -1.82 9.00 0.00; Mo -2.73 11.57 0.00; Mo 3.64 1.29 0.00; Mo 2.73 3.86 0.00; Mo 1.82 6.43 0.00; Mo 0.91 9.00 0.00; Mo 0.00 11.57 0.00; Mo 6.36 1.29 0.00; Mo 5.45 3.86 0.00; Mo 4.54 6.43 0.00; Mo 3.64 9.00 0.00; Mo 2.73 11.57 0.00; Mo 9.09 1.29 0.00; Mo 8.18 3.86 0.00; Mo 7.27 6.43 0.00; Mo 6.36 9.00 0.00; Mo 5.45 11.57 0.00; Mo 11.82 1.29 0.00; Mo 10.91 3.86 0.00; Mo 10.00 6.43 0.00; Mo 9.09 9.00 0.00; Mo 8.18 11.57 0.00"}, "layers": [{"copies": 1, "per_nm²": 0.6, "each_further_copy_eV": {"rev-vdW-DF2": 0.67, "r²SCAN+rVV10": 0.89, "optB88-vdW": 0.59, "RPBE": 2.53, "range": "1.94 eV, 166% of their mean size (0.30 eV without RPBE)", "signs": "agree"}, "in_rev-vdW-DF2": {"copies_by_their_bonds": {"N to 3 Mo": 1}, "bonds_to_the_slab_Å": {"N–Mo": "2.10 to 2.12"}, "mean_bader_charge_e": -0.92, "work_function_eV": 4.48, "largest_move_of_a_slab_atom_Å": 0.1, "structure_Å": "C 10.95 9.37 3.36; C 10.52 8.00 2.83; C 9.16 7.61 3.41; C 11.57 6.95 3.21; N 10.42 8.05 1.33"}}, {"copies": 2, "per_nm²": 1.1, "each_further_copy_eV": {"rev-vdW-DF2": 0.6, "r²SCAN+rVV10": 0.81, "optB88-vdW": 0.5, "RPBE": 2.51, "range": "2.01 eV, 182% of their mean size (0.31 eV without RPBE)", "signs": "agree"}, "mean_of_all_copies_eV": {"rev-vdW-DF2": 0.64, "r²SCAN+rVV10": 0.85, "optB88-vdW": 0.54, "RPBE": 2.52}, "in_rev-vdW-DF2": {"copies_by_their_bonds": {"N to 3 Mo": 2}, "bonds_to_the_slab_Å": {"N–Mo": "2.11 to 2.12"}, "to_the_nearest_other_copy_Å": "4.59", "mean_bader_charge_e": -0.93, "work_function_eV": 4.17, "largest_move_of_a_slab_atom_Å": 0.11, "structure_Å": "C 0.82 2.82 3.22; C 2.21 2.29 2.83; C 2.43 0.90 3.42; C 3.29 3.25 3.35; N 2.30 2.21 1.34; C 0.97 7.41 3.22; C -0.39 7.99 2.83; C -0.54 9.40 3.42; C -1.51 7.08 3.36; N -0.48 8.07 1.34"}}, {"copies": 3, "per_nm²": 1.7, "each_further_copy_eV": {"rev-vdW-DF2": 0.61, "r²SCAN+rVV10": 0.82, "optB88-vdW": 0.5, "RPBE": 2.58, "range": "2.08 eV, 184% of their mean size (0.32 eV without RPBE)", "signs": "agree"}, "mean_of_all_copies_eV": {"rev-vdW-DF2": 0.63, "r²SCAN+rVV10": 0.84, "optB88-vdW": 0.53, "RPBE": 2.54}, "in_rev-vdW-DF2": {"copies_by_their_bonds": {"N to 3 Mo": 3}, "bonds_to_the_slab_Å": {"N–Mo": "2.10 to 2.13"}, "to_the_nearest_other_copy_Å": "3.62 to 4.06", "mean_bader_charge_e": -0.94, "work_function_eV": 3.92, "largest_move_of_a_slab_atom_Å": 0.11, "structure_Å": "C 0.90 2.64 3.30; C 2.31 2.26 2.84; C 2.68 0.88 3.40; C 3.31 3.31 3.34; N 2.34 2.21 1.35; C 0.99 7.46 3.23; C -0.39 7.98 2.82; C -0.62 9.38 3.41; C -1.47 7.03 3.35; N -0.48 8.06 1.33; C 10.92 2.45 3.29; C 9.52 2.87 2.83; C 9.19 4.26 3.39; C 8.48 1.86 3.32; N 9.49 2.93 1.33"}}, {"copies": 4, "per_nm²": 2.3, "each_further_copy_eV": {"rev-vdW-DF2": 0.57, "r²SCAN+rVV10": 0.78, "optB88-vdW": 0.44, "RPBE": 2.58, "range": "2.14 eV, 196% of their mean size (0.34 eV without RPBE)", "signs": "agree"}, "mean_of_all_copies_eV": {"rev-vdW-DF2": 0.61, "r²SCAN+rVV10": 0.83, "optB88-vdW": 0.51, "RPBE": 2.55}, "in_rev-vdW-DF2": {"copies_by_their_bonds": {"N to 3 Mo": 4}, "bonds_to_the_slab_Å": {"N–Mo": "2.10 to 2.13"}, "to_the_nearest_other_copy_Å": "3.58 to 4.11", "mean_bader_charge_e": -0.95, "work_function_eV": 3.71, "largest_move_of_a_slab_atom_Å": 0.11, "structure_Å": "C 3.61 10.35 3.29; C 5.02 9.97 2.83; C 6.02 11.03 3.33; C 5.40 8.60 3.39; N 5.05 9.92 1.34; C -0.07 5.52 3.22; C 1.28 4.89 2.83; C 1.38 3.48 3.41; C 2.42 5.76 3.36; N 1.37 4.81 1.34; C 0.03 10.22 3.29; C -1.38 10.59 2.83; C -1.76 11.97 3.39; C -2.38 9.54 3.33; N -1.41 10.65 1.34; C 8.25 2.20 3.22; C 6.90 2.82 2.83; C 6.79 4.24 3.41; C 5.76 1.95 3.37; N 6.81 2.90 1.34"}}, {"copies": 5, "per_nm²": 2.9, "each_further_copy_eV": {"rev-vdW-DF2": 1.35, "r²SCAN+rVV10": 1.57, "optB88-vdW": 1.22, "RPBE": 3.79, "range": "2.57 eV, 130% of their mean size (0.35 eV without RPBE)", "signs": "agree"}, "mean_of_all_copies_eV": {"rev-vdW-DF2": 0.76, "r²SCAN+rVV10": 0.97, "optB88-vdW": 0.65, "RPBE": 2.8}, "in_rev-vdW-DF2": {"copies_by_their_bonds": {"N to 3 Mo": 5}, "bonds_to_the_slab_Å": {"N–Mo": "2.10 to 2.17"}, "to_the_nearest_other_copy_Å": "3.47 to 3.83", "mean_bader_charge_e": -0.95, "work_function_eV": 3.5, "largest_move_of_a_slab_atom_Å": 0.12, "structure_Å": "C 7.11 8.26 3.11; C 8.41 7.49 2.82; C 8.36 6.06 3.39; C 9.57 8.24 3.48; N 8.61 7.41 1.35; C 4.92 3.42 3.31; C 4.05 4.60 2.85; C 4.57 5.88 3.50; C 2.61 4.32 3.27; N 4.13 4.72 1.36; C 8.64 -1.13 3.16; C 7.82 0.12 2.82; C 8.51 1.37 3.40; C 6.42 -0.03 3.42; N 7.72 0.26 1.33; C 12.42 -0.64 3.47; C 13.40 0.36 2.84; C 14.83 -0.03 3.21; C 13.09 1.77 3.37; N 13.24 0.35 1.35; C -0.71 9.00 3.05; C 0.13 7.74 2.81; C 1.48 7.95 3.50; C -0.58 6.51 3.40; N 0.33 7.54 1.34"}}, {"copies": 6, "per_nm²": 3.4, "each_further_copy_eV": {"rev-vdW-DF2": 1.96, "r²SCAN+rVV10": 2.09, "optB88-vdW": 1.86, "RPBE": 4.93, "range": "3.07 eV, 113% of their mean size (0.23 eV without RPBE)", "signs": "agree"}, "mean_of_all_copies_eV": {"rev-vdW-DF2": 0.96, "r²SCAN+rVV10": 1.16, "optB88-vdW": 0.85, "RPBE": 3.15}, "in_rev-vdW-DF2": {"copies_by_their_bonds": {"N to 3 Mo": 6}, "bonds_to_the_slab_Å": {"N–Mo": "2.10 to 2.19"}, "to_the_nearest_other_copy_Å": "3.17 to 3.39", "mean_bader_charge_e": -0.96, "work_function_eV": 3.29, "largest_move_of_a_slab_atom_Å": 0.2, "structure_Å": "C 0.20 11.62 3.29; C 1.33 10.67 2.85; C 1.14 9.27 3.43; C 2.68 11.18 3.37; N 1.34 10.62 1.35; C 3.94 4.23 3.29; C 3.26 5.52 2.84; C 1.88 5.65 3.46; C 4.14 6.69 3.27; N 3.15 5.50 1.35; C -1.09 3.57 3.28; C -0.50 2.24 2.83; C -1.39 1.13 3.35; C 0.91 2.03 3.38; N -0.44 2.22 1.33; C -1.65 6.81 2.95; C -2.79 7.80 2.80; C -3.99 7.24 3.56; C -2.37 9.17 3.34; N -3.12 7.95 1.36; C 8.69 2.02 3.02; C 7.34 2.74 2.83; C 6.28 1.94 3.58; C 7.52 4.15 3.40; N 7.02 2.81 1.36; C 6.00 11.31 2.71; C 7.07 10.22 2.79; C 6.35 8.97 3.29; C 8.17 10.61 3.78; N 7.59 10.01 1.40"}}, {"copies": 7, "per_nm²": 4.0, "each_further_copy_eV": {"rev-vdW-DF2": 3.28, "r²SCAN+rVV10": 3.46, "optB88-vdW": 3.19, "RPBE": 6.51, "range": "3.32 eV, 81% of their mean size (0.27 eV without RPBE)", "signs": "agree"}, "mean_of_all_copies_eV": {"rev-vdW-DF2": 1.29, "r²SCAN+rVV10": 1.49, "optB88-vdW": 1.18, "RPBE": 3.63}, "in_rev-vdW-DF2": {"copies_by_their_bonds": {"N to 3 Mo": 6, "N to 4 Mo": 1}, "bonds_to_the_slab_Å": {"N–Mo": "2.08 to 2.38"}, "to_the_nearest_other_copy_Å": "3.00 to 3.27", "mean_bader_charge_e": -0.98, "work_function_eV": 3.14, "largest_move_of_a_slab_atom_Å": 0.23, "structure_Å": "C 5.68 3.78 3.59; C 6.81 3.00 2.91; C 6.74 1.57 3.46; C 8.12 3.70 3.28; N 6.69 2.97 1.41; C -3.07 6.15 2.75; C -1.83 5.26 2.85; C -0.68 6.01 3.53; C -2.23 4.08 3.74; N -1.45 4.89 1.44; C -2.26 9.24 3.73; C -3.35 9.92 2.89; C -4.65 9.16 3.13; C -3.51 11.36 3.38; N -3.07 9.92 1.41; C 9.62 0.79 3.00; C 10.92 0.13 2.60; C 12.09 0.98 3.03; C 10.98 -1.23 3.25; N 10.94 -0.01 1.11; C 6.59 6.75 2.81; C 5.32 7.60 2.82; C 4.11 6.83 3.36; C 5.59 8.72 3.82; N 5.07 8.00 1.40; C 0.27 11.50 3.25; C 1.33 10.50 2.81; C 0.96 9.07 3.19; C 2.67 10.84 3.45; N 1.41 10.58 1.32; C 3.16 1.65 2.79; C 2.04 2.69 2.79; C 2.55 4.07 3.16; C 1.05 2.25 3.87; N 1.49 2.78 1.40"}}, {"copies": 8, "per_nm²": 4.6, "mean_of_all_copies_eV": {"rev-vdW-DF2": 1.9, "r²SCAN+rVV10": 2.12, "optB88-vdW": 1.78, "RPBE": 4.29}, "in_rev-vdW-DF2": {"copies_by_their_bonds": {"N to 3 Mo": 5, "C to 1 Mo; N to 4 Mo": 1, "C to 1 Mo; H to 1 Mo; N to 3 Mo": 1, "N to 1 Mo": 1}, "bonds_to_the_slab_Å": {"C–Mo": "2.63 to 2.67", "H–Mo": "2.11", "N–Mo": "1.84 to 2.46"}, "to_the_nearest_other_copy_Å": "2.92 to 3.23", "mean_bader_charge_e": -0.94, "work_function_eV": 3.1, "largest_move_of_a_slab_atom_Å": 1.05, "structure_Å": "C 3.04 2.36 2.88; C 4.54 2.17 2.85; C 5.19 3.28 3.68; C 4.77 0.81 3.54; N 4.94 2.22 1.40; C 12.32 -1.11 2.83; C 13.12 0.14 2.58; C 14.12 0.33 3.72; C 12.17 1.31 2.61; N 13.65 0.04 1.18; C 3.24 8.20 3.11; C 4.72 8.11 2.75; C 5.47 9.32 3.27; C 5.31 6.83 3.29; N 4.83 8.09 1.28; C 10.14 3.39 3.42; C 9.54 4.64 2.79; C 10.26 5.82 3.40; C 8.05 4.70 3.06; N 9.71 4.66 1.31; C 0.23 9.91 3.77; C -0.85 9.91 2.69; C -1.61 8.59 2.71; C -1.81 11.05 2.98; N -0.34 10.04 1.30; C 8.32 10.02 5.12; C 8.88 8.77 4.38; C 8.00 7.62 4.90; C 10.27 8.61 5.05; N 8.89 8.84 2.87; C 2.32 5.18 3.78; C 1.06 5.08 2.88; C 0.23 6.33 3.07; C 0.19 3.93 3.36; N 1.32 4.93 1.41; C 9.44 -0.18 3.89; C 8.35 -0.14 2.81; C 7.72 1.24 2.90; C 7.34 -1.20 3.22; N 8.75 -0.34 1.38"}}, {"copies": 9, "per_nm²": 5.1, "mean_of_all_copies_eV": {"rev-vdW-DF2": 2.49, "r²SCAN+rVV10": 2.73, "optB88-vdW": 2.35, "RPBE": 4.89}, "in_rev-vdW-DF2": {"copies_by_their_bonds": {"N to 1 Mo": 3, "N to 3 Mo": 2, "H to 1 Mo; N to 3 Mo": 1, "C to 1 Mo; H to 1 Mo (×2); N to 3 Mo": 1, "C to 1 Mo; N to 4 Mo": 1, "N to 4 Mo": 1}, "bonds_to_the_slab_Å": {"C–Mo": "2.52 to 2.54", "H–Mo": "2.05 to 2.15", "N–Mo": "1.81 to 2.41"}, "to_the_nearest_other_copy_Å": "2.78 to 3.05", "mean_bader_charge_e": -0.89, "work_function_eV": 3.11, "largest_move_of_a_slab_atom_Å": 0.9, "structure_Å": "C 1.75 7.52 4.63; C 0.99 8.72 4.03; C 1.39 9.91 4.92; C -0.50 8.51 4.27; N 1.15 8.89 2.56; C 8.52 3.71 2.90; C 8.30 2.22 2.88; C 7.45 1.91 4.14; C 9.60 1.48 3.16; N 7.79 1.94 1.49; C 0.66 2.63 4.76; C 0.37 1.31 4.02; C 1.11 0.26 4.89; C -1.14 0.98 4.16; N 0.71 1.37 2.57; C 6.56 7.68 4.91; C 7.28 6.47 4.26; C 6.60 5.28 4.99; C 8.70 6.49 4.86; N 7.28 6.43 2.73; C 8.97 11.26 2.68; C 9.75 9.97 2.63; C 10.42 9.75 4.00; C 8.77 8.85 2.55; N 10.54 9.93 1.35; C 4.12 6.26 3.02; C 3.88 4.89 2.47; C 2.76 4.23 3.22; C 5.11 4.01 2.52; N 3.63 5.09 1.00; C 3.44 -0.97 2.90; C 4.46 0.14 2.79; C 3.96 1.30 3.64; C 5.76 -0.38 3.31; N 4.68 0.49 1.36; C 3.68 11.38 2.65; C 4.82 10.40 2.66; C 6.00 11.00 3.39; C 4.36 9.15 3.36; N 5.12 10.06 1.25; C -2.57 6.28 3.00; C -1.62 5.22 2.53; C -0.20 5.55 2.90; C -1.93 3.86 3.12; N -1.72 5.14 1.05"}}], "denser_layers": "The search stopped once further copies bound over 3.5 eV more weakly than a lone one on PET-MAD. Beyond 7 in the cell further copies bind over 3.5 eV more weakly than a lone one in rev-vdW-DF2, so those rows are forced packings. A real layer may saturate well before that, or take up more by rebuilding the face further.", "whether_the_methods_agree_on_further_copies": {"margin_eV": 0.05, "on_each_member's_sign": {"agree": 7, "disagree": 0}, "on_each_pair's_order": {"agree": 15, "disagree": 3, "too_close_to_tell": 3}}, "doubts": ["Some of these results are doubtful; see the notes after them."], "notes_on_the_results": {"doubts": ["With 8, 9 in the cell, atoms of the slab move by up to 1.1 Å, which the listed structures don't show. So those energies include a lifting of atoms or a rebuilding of the face, which wasn't searched for itself. They can lie several eV a cell above the lowest, so no further copy's energy is listed between such a row and the next."]}, "run_times": ["a search for a fragment's layers with the learned potential PET-MAD (226 atoms): 4,236 s on 16 vCPUs (AMD EPYC).", "anneals by molecular dynamics, and relaxations with a learned potential, and not DFT, 9 runs (114 to 226 atoms): 108 to 165 s each on one shared H100.", "relaxations with a learned potential, and not DFT, 9 runs (114 to 226 atoms): 2 to 6 s each on one shared H100.", "rev-vdW-DF2 relaxation of a slab in our DFT code, 37 runs (100 to 226 atoms): 67 to 842 s each on 16 vCPUs (AMD EPYC, Intel Xeon).", "a run of our DFT code that needed more memory, 5 runs (114 to 198 atoms): 259 to 520 s each on 16 vCPUs (AMD EPYC).", "rev-vdW-DF2 single point on a slab in our DFT code, with a search for lower electronic states, 7 runs (114 to 226 atoms): 229 to 385 s each on 32 vCPUs (AMD EPYC).", "r²SCAN+rVV10 single point on a slab in our DFT code, with a search for lower electronic states, 8 runs (100 to 198 atoms): 253 to 345 s each on 16 vCPUs (AMD EPYC).", "optB88-vdW single point on a slab in our DFT code, with a search for lower electronic states, 8 runs (100 to 198 atoms): 78 to 171 s each on 16 vCPUs (AMD EPYC, Intel Xeon).", "RPBE single point on a slab in our DFT code, with a search for lower electronic states, 8 runs (100 to 198 atoms): 63 to 115 s each on 16 vCPUs (AMD EPYC).", "rev-vdW-DF2 single point on a slab in our DFT code, with a search for lower electronic states, 4 runs (100 to 142 atoms): 64 to 881 s each on 16 vCPUs (AMD EPYC).", "r²SCAN+rVV10 single point on a slab in our DFT code, with a search for lower electronic states, 2 runs (212 to 226 atoms): 177 to 192 s each on 32 vCPUs (AMD EPYC).", "optB88-vdW single point on a slab in our DFT code, with a search for lower electronic states, 2 runs (212 to 226 atoms): 73 to 78 s each on 32 vCPUs (AMD EPYC).", "RPBE single point on a slab in our DFT code, with a search for lower electronic states, 2 runs (212 to 226 atoms): 56 to 95 s each on 32 vCPUs (AMD EPYC)."]}